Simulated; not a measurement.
{"formula": "Sr2CoZrO6", "space_group": "Fm-3m", "property": "refractive index and optical absorption", "method": {"name": "r²SCAN+U by independent particles, moved to HSE06's gap, without excitons, local fields, phonons or spin–orbit coupling", "program": "dft", "known_error": "We have no test on magnets, and in our tests on 54 other crystals with direct gaps over 1.2 eV, it missed the refractive index measured below the gap by 3% on average."}, "notes": ["In a magnet one shift for all transitions is crude, and those within an ion's own shell, which colour many such crystals, are missing. Its magnetic order, with its orbitals, has less symmetry than the given structure, and so adds to any difference between polarisations. Domains, or warmth, would average that part out.", "The onsets share the error of HSE06's gap. In our tests on 44 magnetic insulators of 3d metals, HSE06 missed the measured gap, mostly an edge of absorption, by 0.7 eV on average, and was usually too wide.", "The remaining notes are on the crystal's structure and ground state.", "In our tests on oxides, the gap in r²SCAN with a U missed measured ones by 0.5 eV on average, and was about as often too wide as too narrow.", "r²SCAN+U can choose the wrong magnetic order, or give one to a crystal that really has none."], "caution": "Some of these results are doubtful; see the notes after them.", "structure": {"cell": {"a": 7.863}, "sites": [["Sr", "8c", 0.25, 0.25, 0.25], ["Co", "4a", 0, 0, 0], ["Zr", "4b", 0.5, 0.5, 0.5], ["O", "24e", 0.2381, 0, 0]], "relaxed_in": "r²SCAN+U (U = 2.3 eV on Co)", "starting_structure": "a calculated one from the Alexandria database"}, "values": {"refractive_index_at_long_wavelengths": 2.35, "electronic_permittivity": 5.52, "refractive_index_at_589_nm": 2.54, "abbe_number": null, "onset_of_direct_absorption_at_1_per_μm_eV": 2.79, "onset_above_band_gap_eV": 0.43, "onset_of_direct_absorption_at_10_per_μm_eV": 3.09, "direct_absorption_at_589_nm_per_μm": 0, "efficiency_of_an_ideal_solar_cell_0.5_μm_thick_by_direct_absorption_percent": 7.0}, "ground_state": {"method": "r²SCAN+U", "program": "dft", "energy_above_hull_meV_per_atom": 33, "magnetic_order": "antiferromagnetic"}, "notes_on_the_results": {"notes": ["Every transition is moved up by 1.00 eV, which makes the least direct gap 2.35 eV, as in HSE06. That is also its band gap.", "The transition across r²SCAN+U's least direct gap is forbidden or nearly so: its Kane energy 2|p|²/m is under 0.01 eV. The first transition at that point whose mean Kane energy is 1 eV or more lies 0.86 eV higher.", "Direct absorption that is under 1 per μm, but can still matter in a thick piece, begins at the least direct gap of 2.35 eV.", "Some polarisation reaches 1 per μm at 2.74 eV, and at 2.83 eV all of them do, a spread of 0.09 eV.", "Up to 9 eV, the mean ε₂, smoothed by 0.1 eV, has peaks of 7.7 at 3.6 eV, 4.4 at 4.9 eV, 5.1 at 6.1 eV and 7.5 at 7.5 eV.", "The mean index rises by 0.2185 from 656 to 486 nm, for an Abbe number of 7.1, which doesn't count, since the crystal absorbs at or near those wavelengths.", "Sunlight (AM1.5G) offers 8.1 mA/cm² above the band gap of 2.35 eV, of which a film 500 nm thick on a mirror, with no reflection at its front, absorbs 3.8. With only the radiative loss of a perfect absorber with that gap, a film's efficiency would be 7.0%.", "The order of its spins splits polarisations that the given structure makes alike, so the spread of the onsets is unsure, and the birefringence may owe something to that order."]}, "run_times": {"this_property": ["HSE06 single point with band energies (20 atoms, 30 k-points, bands at 4 k-points, spin-polarised): 83 s on 16 vCPUs (AMD EPYC).", "r²SCAN+U single point with independent-particle optics (20 atoms, 200 k-points, 180 bands, k·p interpolation between the k-points, spin-polarised): 3.4 min on 16 vCPUs (Intel Xeon).", "r²SCAN+U single point with independent-particle optics (20 atoms, 200 k-points, 1 k-point for the optics, 66 empty bands, spin-polarised): 50 s on 16 vCPUs (AMD EPYC).", "Together these used 90 vCPU-minutes."]}}